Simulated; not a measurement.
{"formula": "C15H20O2", "space_group": "Cc", "property": "band gap", "method": {"name": "HSE06, without phonons or spin–orbit coupling, but for the values that name the coupling", "program": "dft", "known_error": "In our tests on crystals of molecules or rare-gas atoms, HSE06's gap was 2 to 4.6 eV narrower than our G₀W₀'s and 3.8 narrower than one measured band gap, though 0.3 above one edge of absorption."}, "notes": ["HSE06's band edges were sought on its k-mesh, at points where the ground state's bands lie at or near their edges, and where its own levels pointed to a narrower gap. So a place that symmetry doesn't fix is usually taken from those bands, and is only rough.", "Coordinates of k are in the reciprocal axes of the conventional cell."], "structure": {"cell": {"a": 7.73, "b": 21.056, "c": 8.584, "beta": 111.99}, "sites": [["C", "4a", 0, 0.0215, 0], ["C", "4a", 0.005, 0.2584, 0.1763], ["C", "4a", 0.0368, 0.3894, 0.659], ["C", "4a", 0.072, 0.4313, 0.081], ["C", "4a", 0.0755, 0.3135, 0.1327], ["C", "4a", 0.084, 0.0431, 0.4942], ["C", "4a", 0.095, 0.1727, 0.7654], ["C", "4a", 0.1079, 0.1967, 0.1956], ["C", "4a", 0.1102, 0.3289, 0.6101], ["C", "4a", 0.2362, 0.0616, 0.6565], ["C", "4a", 0.2536, 0.179, 0.7056], ["C", "4a", 0.2635, 0.2971, 0.7521], ["C", "4a", 0.3283, 0.1247, 0.6606], ["C", "4a", 0.3412, 0.2373, 0.7091], ["C", "4a", 0.4896, 0.1277, 0.6235], ["H", "4a", -0.0137, 0.1412, 0.6851], ["H", "4a", 0.0169, 0.1579, 0.1268], ["H", "4a", 0.001, 0.2931, 0.5543], ["H", "4a", 0.0303, 0.2182, 0.7715], ["H", "4a", 0.11, 0.0572, 0.0447], ["H", "4a", 0.1113, 0.4649, 0.1856], ["H", "4a", 0.1463, 0.1524, 0.8918], ["H", "4a", 0.1452, 0.0443, 0.3977], ["H", "4a", 0.151, 0.4224, 0.7209], ["H", "4a", 0.1676, 0.1824, 0.3278], ["H", "4a", 0.1642, 0.3372, 0.5102], ["H", "4a", 0.2002, 0.3107, 0.1037], ["H", "4a", 0.1953, 0.4197, 0.0538], ["H", "4a", 0.2215, 0.201, 0.1503], ["H", "4a", 0.4037, 0.4643, 0.3754], ["H", "4a", 0.4244, 0.4783, 0.5851], ["H", "4a", 0.438, 0.087, 0.0483], ["H", "4a", 0.4737, 0.0438, 0.4722], ["H", "4a", 0.4689, 0.1203, 0.2474], ["H", "4a", 0.4802, 0.4185, 0.9592], ["O", "4a", 0.2866, 0.0274, 0.78], ["O", "4a", 0.3268, 0.3188, 0.894]], "relaxed_in": "r²SCAN+rVV10", "starting_structure": "a measured one from the Crystallography Open Database"}, "values": {"band_gap_eV": 5.03, "gap_type": "indirect, but nearly direct", "valence_top_at": "zone-boundary point k = (0.5, 0.5, −0.5)", "conduction_bottom_at": "near k = (0.33, 0, 0.25)", "least_direct_gap_eV": 5.05, "least_direct_gap_at": "near k = (0.44, 0, −0.6)", "band_gap_with_spin_orbit_eV": 5.03}, "ground_state": {"method": "r²SCAN+rVV10", "program": "dft", "energy_above_hull_meV_per_atom": 126, "band_gap_eV": 3.9, "magnetic_order": "none"}, "notes_on_the_results": {"notes": ["Spin–orbit coupling doesn't change the gap in r²SCAN on this structure, and so is taken not to change HSE06's.", "The remaining notes are on the crystal's structure and ground state.", "Its volume ends 6% smaller than in the measured structure from which it began. The calculation leaves out thermal and zero-point expansion."]}, "run_times": {"this_property": ["HSE06 single point with band energies (74 atoms, 12 k-points, bands at 5 k-points): 26 s on 32 vCPUs (AMD EPYC).", "r²SCAN single point, 2 runs (74 atoms): 14 s (20 k-points) and 14 s (60 k-points) on 16 vCPUs.", "r²SCAN single point with band energies, 3 runs (74 atoms, 20 k-points): from 30 s (bands at 27 k-points) to 54 s (bands at 49 k-points) on 16 vCPUs (Intel Xeon), summing to 2.0 min.", "r²SCAN+SOC single point with band energies (74 atoms, 20 k-points, with a search for the band edges over many further k-points): 4.0 min on 16 vCPUs (Intel Xeon).", "Together these used 2.0 vCPU-hours.", "Of these, the runs added for a study of the band edges with spin–orbit coupling (methods run: r²SCAN, r²SCAN+SOC) used 1.7 vCPU-hours.", "A calculation may also rest on runs that weren't added for it."]}}